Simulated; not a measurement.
{"formula": "Ag6I5Cl", "space_group": "P3m1", "property": "orbital make-up of the electronic states", "method": {"name": "r²SCAN+rVV10, with Löwdin's projections of the states", "program": "our DFT code", "known_error": "In our tests on 61 crystals, our DFT code and VASP agreed within 0.05 eV on a centre and 1 point on a share nine times in ten, but another choice of orbitals often changes a share by 10 to 60% of itself, and typically moves a centre by 0.1 eV, or by 0.3 for an early metal's d and 0.7 for a metal's p."}, "notes": ["Our DFT code projects the states on free atoms' orbitals, made orthogonal by Löwdin's method, and our own script averages over energy, so counts and shares are approximate.", "A shell's centre is the mean energy of the middle 80% of its filled states, over all its element's atoms, and its marks are the means around their 10% and 90% points. Its count includes its share of the bonds, so a formally empty shell has one too.", "Energies are from the valence-band top, and states are counted down to −12 eV, or −17 for I 5p and Cl 3p. A shell may have gaps between its marks, so its centre is a mean and needn't be a level. Weight in a distant band can pull a mark far out, and the centre too.", "The shares of the highest filled and the lowest empty state are means over any states that are degenerate with them. Those within 0.3 eV can differ, since a flatter band nearby can outweigh that state.", "These states are calculated without spin–orbit coupling, which would split I 5p.", "The remaining notes are on the crystal's structure and ground state.", "r²SCAN+rVV10 puts Cu's and Ag's filled d levels too high, so such a compound's gap is typically 1 to 2 eV too narrow, and can close.", "With spin–orbit coupling a gap in r²SCAN+rVV10 is usually too narrow, so it needn't be nearer the real one than the gap without."], "caution": "Some of these results are doubtful; see the notes after them.", "values": {"filled_shells": {"Ag 4d": {"electrons_per_atom": 9.9, "centre_eV": -3.14, "lower_mark_eV": -4.2, "upper_mark_eV": -1.5}, "I 5p": {"electrons_per_atom": 5.4, "centre_eV": -2.27, "lower_mark_eV": -4.3, "upper_mark_eV": -0.4}, "Cl 3p": {"electrons_per_atom": 5.6, "centre_eV": -3.28, "lower_mark_eV": -4.6, "upper_mark_eV": -1.0}}, "shares_within_0.3_eV_of_the_valence_band_top_percent": {"I 5p": 73, "Ag 4d": 24, "Cl 3p": 1, "the rest": 1}, "shares_within_0.3_eV_of_the_conduction_band_bottom_percent": {"I 5p": 20, "Cl 3p": 4, "Ag 4d": 1, "the rest": 75}, "shares_of_the_highest_filled_state_percent": {"I 5p": 79, "Ag 4d": 20, "Cl 3p": 1}, "shares_of_the_lowest_empty_state_percent": {"I 5p": 17, "Cl 3p": 3, "Ag 4d": 1, "the rest": 79}}, "structure": {"cell": {"a": 4.428, "c": 21.582}, "sites": [["Ag", "1a", 0, 0, 0], ["Ag", "1a", 0, 0, 0.3153], ["Ag", "1a", 0, 0, 0.6544], ["Ag", "1b", "1/3", "2/3", 0.2348], ["Ag", "1b", "1/3", "2/3", 0.9293], ["Ag", "1c", "2/3", "1/3", 0.5841], ["I", "1a", 0, 0, 0.5217], ["I", "1a", 0, 0, 0.8672], ["I", "1b", "1/3", "2/3", 0.062], ["I", "1b", "1/3", "2/3", 0.371], ["I", "1c", "2/3", "1/3", 0.7168], ["Cl", "1a", 0, 0, 0.1948]], "relaxed_in": "r²SCAN+rVV10", "starting_structure": "a calculated one, made by putting other elements into a structure from the Materials Project or the Crystallography Open Database and relaxing it with the learned potential PET-OMat"}, "ground_state": {"method": "r²SCAN+rVV10", "program": "our DFT code", "energy_above_hull_meV_per_atom": 23, "magnetic_order": "none"}, "notes_on_the_results": {"notes": ["The rest of the states lies in shells that aren't named, such as most elements' outer s, or in no orbital, as between the atoms. At the conduction-band bottom it is so large that the named shells are a poor description. Most metals' empty p shells aren't projected on, so their neighbours' counts and shares take in part of that weight."]}, "run_times": {"this_property": ["Our DFT code, r²SCAN+rVV10 single point with density of states (12 atoms, 147 k-points, 675-point k-mesh for the density of states): 66 s on 16 vCPUs (Intel Xeon)."]}}